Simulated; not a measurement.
{"formula": "K3USn2S6", "space_group": "C2/m", "property": "band gap", "method": {"name": "HSE06, without phonons or spin–orbit coupling", "program": "dft", "known_error": "We have no test on such magnets, and in our tests on four magnetic dioxides of actinides HSE06 missed the measured gap by 0.3 eV on average."}, "notes": ["Whether the gap is direct is judged in the zone of the magnetic cell, which is twice as large as the crystal's primitive cell and folds its bands.", "Spin–orbit coupling, which is left out, splits a partly filled f shell, and may change this gap markedly.", "The remaining notes are on the crystal's structure and ground state.", "A partly filled 5f shell has several states in r²SCAN, and a calculation can end in one that is up to 0.1 eV per atom above the lowest, with another gap and another ranking of the magnetic orders.", "The ground state's moments on uranium are the spins alone, without the orbital moments that spin–orbit coupling brings. The real moments on uranium, and their order, may be quite different, or they may vanish.", "r²SCAN puts the filled 5f levels of uranium too high and the empty ones too low, so the real gap may be much wider than r²SCAN's.", "r²SCAN+rVV10 can choose the wrong magnetic order, or give one to a crystal that really has none."], "values": {"band_gap_eV": 1.67, "gap_type": "indirect, but nearly direct", "least_direct_gap_eV": 1.68, "band_gap_with_spin_orbit_eV": null}, "structure": {"cell": {"a": 7.218, "b": 12.483, "c": 7.463, "beta": 108.75}, "sites": [["K", "2a", 0, 0, 0], ["K", "4g", 0, 0.3246, 0], ["U", "2d", 0, 0.5, 0.5], ["Sn", "4h", 0, 0.1652, 0.5], ["S", "4i", 0.2615, 0, 0.7055], ["S", "8j", 0.2218, 0.346, 0.7035]], "relaxed_in": "r²SCAN+rVV10", "starting_structure": "a calculated one from the Alexandria database"}, "ground_state": {"method": "r²SCAN+rVV10", "program": "dft", "energy_above_hull_meV_per_atom": 4, "band_gap_eV": 1.05, "band_gap_with_spin_orbit_eV": 0.9, "magnetic_order": "antiferromagnetic"}, "notes_on_the_results": {"notes": ["HSE06 with spin–orbit coupling isn't set up here for magnets. The change that the coupling makes in r²SCAN+rVV10 would leave a gap of 1.52 eV, but what it does to this partly filled shell there needn't hold in HSE06."]}, "run_times": {"this_property": ["HSE06 single point with band energies, 2 runs (24 atoms, 18 k-points, bands at 6 k-points, spin-polarised): 13 to 38 min each on 32 vCPUs (Intel Xeon).", "PBEsol+U single point, 2 runs (24 atoms, 4 k-points, spin-polarised): 23 to 67 s each on 4 vCPUs (Intel Xeon).", "PBEsol+U single point (24 atoms, 4 k-points, spin-polarised): 51 s on 16 vCPUs (AMD EPYC).", "PBEsol+U search for the lowest filling of the orbitals (24 atoms, 4 k-points, spin-polarised, light settings): 8.1 min on 4 vCPUs (Intel Xeon).", "Together these used 28 vCPU-hours."]}}